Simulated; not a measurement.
{"formula": "Pd6AgZn5", "space_group": "Immm", "property": "electric field gradients and quadrupole couplings", "method": {"name": "r²SCAN", "program": "our DFT code", "known_error": "In our tests on 74 crystals, 83 quadrupole couplings of various elements lay typically 10% from the measured ones, and within 25% four times in five, though small ones can be far off."}, "notes": ["The gradients are for atoms at rest. Vzz is the tensor's principal value of largest size. A coupling is the size of eQVzz/h, for the isotope's tabulated quadrupole moment Q (Stone, IAEA, INDC(NDS)-0833, 2021). A site's number counts its element's sites in the structure's order."], "caution": "Some of these results are doubtful; see the notes after them.", "values": {"sites": {"Pd1": {"Vzz_1e21_V_per_m2": -2.95, "asymmetry": 0.51, "isotope": "105Pd", "quadrupole_coupling_size_MHz": 47.0, "highest_NQR_line_MHz": 13.5}, "Pd2": {"Vzz_1e21_V_per_m2": 4.58, "asymmetry": 0.32, "isotope": "105Pd", "quadrupole_coupling_size_MHz": 73.0, "highest_NQR_line_MHz": 21.5}, "Ag": {"Vzz_1e21_V_per_m2": -2.65, "asymmetry": 0.12}, "Zn1": {"Vzz_1e21_V_per_m2": 2.03, "asymmetry": 0.56, "Vzz_axis": "along c", "isotope": "67Zn", "quadrupole_coupling_size_MHz": 5.99, "highest_NQR_line_MHz": 1.7}, "Zn2": {"Vzz_1e21_V_per_m2": 1.54, "asymmetry": 0.64, "Vzz_axis": "along a", "isotope": "67Zn", "quadrupole_coupling_size_MHz": 4.54, "highest_NQR_line_MHz": 1.28}, "Zn3": {"Vzz_1e21_V_per_m2": -1.62, "asymmetry": 0.48, "Vzz_axis": "along b", "isotope": "67Zn", "quadrupole_coupling_size_MHz": 4.79, "highest_NQR_line_MHz": 1.38}}}, "structure": {"cell": {"a": 4.134, "b": 6.739, "c": 12.303}, "sites": [["Pd", "4g", 0, 0.2712, 0], ["Pd", "8l", 0, 0.2366, 0.3293], ["Ag", "2b", 0, 0.5, 0.5], ["Zn", "2c", 0.5, 0.5, 0], ["Zn", "4i", 0, 0, 0.1581], ["Zn", "4j", 0.5, 0, 0.3278]], "relaxed_in": "r²SCAN", "starting_structure": "a calculated one from the Alexandria database"}, "ground_state": {"method": "r²SCAN", "program": "our DFT code", "energy_above_hull_meV_per_atom": 6, "magnetic_order": "none"}, "notes_on_the_results": {"notes": ["The gradient at Pd1 and Pd2 is what is left of large parts that cancel. In our repeats of gradients over 0.3 × 10²¹ V/m² that passed our other checks, our DFT code's and VASP's sizes differed by over a quarter at 3 of 36 sites of Pd and 12 of 55 of Pt.", "At Pd1, Pd2 and Ag, a coarser mesh of k-points may change the gradient by up to a quarter, or by 0.04 × 10²¹ V/m² where it is small."]}, "run_times": {"this_property": ["Our DFT code, r²SCAN single point with electric field gradients (12 atoms, 1,080 k-points): 17 s on 16 vCPUs (AMD EPYC).", "Our DFT code, r²SCAN single point with electric field gradients (12 atoms, 480 k-points): 35 s on 4 vCPUs (AMD EPYC).", "Together these used 6.9 vCPU-minutes."]}}